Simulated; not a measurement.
{"formula": "Cu2Ti3Sb(PO4)6", "space_group": "R3", "property": "relaxed structure and formation energy", "method": {"name": "r²SCAN+U (U = 1.4 eV on Ti)", "program": "dft", "known_error": "On oxides and halides with a U in our tests, it missed measured formation enthalpies by 0.03 eV per atom and volumes by 1% on average. Its competing phases and elements may have used any of our builds. Put on one zero, their energies agreed within 0.13 meV per atom in nine of ten, but about one magnetic run in fifty ended in another state."}, "notes": ["A learned potential took the relaxation's first steps, and DFT finished it. No distortion of lower symmetry was looked for, except any that an order of spins or orbitals brings, so the crystal may be unstable against one.", "The values with spin–orbit coupling rest on a further run, with no atom moved and the spins started along c. All the others leave it out.", "The hull is built from a list of measured and predicted phases of these elements, in the same method. Most of those were relaxed by a learned potential and then loosely by DFT, which in a few left the potential's cell as it was.", "The energies of the metals with a U, and of O₂, F₂ and Cl₂, each have a shift that is fitted to measured formation enthalpies.", "A label such as Cu1 counts that element's sites, in the structure's order.", "Our list of phases has no other structure of this formula, so none was compared.", "The relaxed crystal is itself among the listed phases, one from the Materials Project.", "r²SCAN binds monovalent Cu in oxides too weakly against divalent Cu and the metal, by about 0.1 eV for each Cu atom in our test against measurement. So it makes Cu₂O unstable against CuO and Cu, though the real one is stable.", "In our tests on six oxides and oxyhalides of Ti or V with one d electron, the gap in r²SCAN with a U was 0.1 to 0.7 eV too narrow in three, but about 0.8 too wide in the three whose measured gaps are only 0.1 to 0.2 eV.", "r²SCAN+U can choose the wrong magnetic order, or give one to a crystal that really has none.", "A U can give moments to a compound with one d electron that really has none, as it does the metal SrVO₃, and VO₂, whose ions really pair."], "caution": "Some of these results are doubtful; see the notes after them.", "values": {"formation_energy_eV_per_atom": -2.425, "energy_above_hull_meV_per_atom": 59, "band_gap_eV": 0.47, "gap_is_direct": false, "least_direct_gap_eV": 0.48, "density_g_per_cm3": 3.54, "volume_Å3_per_atom": 12.55, "magnetic_order": "ferromagnetic", "kind_of_order_is_decided_in_this_method": false, "net_moment_μB_per_formula_unit": 1.0, "formation_energy_with_spin_orbit_eV_per_atom": -2.424, "band_gap_with_spin_orbit_eV": 0.43, "dimensions_of_bonding": 3, "is_polar": true, "nearest_neighbours_Å": {"P–O": 1.5, "Ti–O": 1.9, "Sb–O": 1.95, "Cu–O": 2.22}, "neighbours": {"Cu1 and Cu2": "6 O at 2.22 to 2.37 Å", "Ti1": "6 O (3 at 1.99 and 3 at 2.05 Å) [TiO₆ octahedron, angles 85 to 97°]", "Ti2 and Ti3": "6 O at 1.90 to 1.98 Å [TiO₆ octahedron, angles 82 to 95°]", "Sb": "6 O (3 at 1.95 and 3 at 1.98 Å) [SbO₆ octahedron, angles 82 to 96°]", "P1 and P2": "4 O at 1.50 to 1.57 Å", "O1, O2 and O3": "1 P at 1.50 to 1.53 Å and 1 Ti at 1.90 to 1.99 Å (P–O–Ti 151 to 161°)", "O4, O7 and O8": "1 P at 1.52 to 1.54 Å, 1 Ti at 1.97 to 2.05 Å and 1 Cu at 2.22 to 2.33 Å", "O5": "1 P at 1.57 Å, 1 Sb at 1.98 Å (P–O–Sb 135°) and 1 Cu at 2.37 Å", "O6": "1 P at 1.56 Å and 1 Sb at 1.95 Å (P–O–Sb 152°)"}, "shortest_distances_of_other_pairs_Å": {"Cu–Ti": 2.83, "Cu–Sb": 3.14}, "lowest_mixture_of_other_formulas": [{"formula": "TiP2O7", "space_group": "P2_1/c", "share_of_atoms": 0.417, "formation_energy_eV_per_atom": -2.761, "structure_is_by_analogy": true}, {"formula": "CuTi2O2(PO4)2", "space_group": "P2_1/c", "share_of_atoms": 0.312, "formation_energy_eV_per_atom": -2.626, "structure_is_from": "OQMD"}, {"formula": "SbPO4", "space_group": "P2_1/m", "share_of_atoms": 0.167, "formation_energy_eV_per_atom": -2.124, "structure_is_from": "the Materials Project"}, {"formula": "Cu3(PO4)2", "space_group": "P-1", "share_of_atoms": 0.09, "formation_energy_eV_per_atom": -1.758, "structure_is_from": "the Materials Project"}, {"formula": "Cu", "share_of_atoms": 0.014}], "energy_above_that_mixture_meV_per_atom": 59}, "structure": {"cell": {"a": 8.612, "c": 21.101}, "sites": [["Cu", "3a", 0, 0, 0.0014], ["Cu", "3a", 0, 0, 0.494], ["Ti", "3a", 0, 0, 0.1356], ["Ti", "3a", 0, 0, 0.3506], ["Ti", "3a", 0, 0, 0.6357], ["Sb", "3a", 0, 0, 0.8526], ["P", "9b", 0.0001, 0.7085, 0.243], ["P", "9b", 0.0456, 0.373, 0.4099], ["O", "9b", -0.0058, 0.8082, 0.302], ["O", "9b", 0.0056, 0.8026, 0.1824], ["O", "9b", -0.0111, 0.1776, 0.6861], ["O", "9b", 0.022, 0.1846, 0.4118], ["O", "9b", 0.0287, 0.8421, 0.9142], ["O", "9b", 0.1495, 0.4627, 0.4722], ["O", "9b", 0.1655, 0.4679, 0.7409], ["O", "9b", 0.1596, 0.6754, 0.2438]], "relaxed_in": "r²SCAN+U (U = 1.4 eV on Ti)", "before_relaxation": {"source": "a calculated one from the Materials Project", "space_group": "R3", "cell": {"a": 8.721, "c": 21.387}, "sites": [["Cu", "3a", 0, 0, 0], ["Cu", "3a", 0, 0, 0.4939], ["Ti", "3a", 0, 0, 0.1361], ["Ti", "3a", 0, 0, 0.3508], ["Ti", "3a", 0, 0, 0.6357], ["Sb", "3a", 0, 0, 0.8513], ["P", "9b", 0.0039, 0.7148, 0.2445], ["P", "9b", 0.0384, 0.3714, 0.4089], ["O", "9b", 0.0037, 0.818, 0.3023], ["O", "9b", 0.0049, 0.8147, 0.1847], ["O", "9b", 0.0062, 0.1894, 0.6854], ["O", "9b", 0.0167, 0.1843, 0.4082], ["O", "9b", 0.0267, 0.8311, 0.9177], ["O", "9b", 0.1293, 0.4527, 0.471], ["O", "9b", 0.1682, 0.4816, 0.7408], ["O", "9b", 0.1706, 0.6938, 0.2427]]}}, "notes_on_the_results": {"notes": ["Through its 6 O, Cu1 shares faces with 1 Ti and 1 Sb, and corners with 6 P. Through its 6 O, Cu2 shares faces with 2 Ti, and corners with 6 P. Through its 6 O, each Ti shares a face with 1 Cu, and corners with 6 P. Through its 6 O, Sb shares a face with 1 Cu, and corners with 6 P. Through its 4 O, each P shares corners with 2 Cu, 3 Ti and 1 Sb.", "The formation energy is relative to fcc Cu, Ti's fitted energy, rhombohedral Sb, black P (measured enthalpies usually start from red P or else from white P, which lies higher) and O₂'s fitted energy.", "The magnetic order is undecided, since the lowest states are too close to rank with confidence. The spins lie 8.6 Å or more apart and hardly couple, so they would be paramagnetic at all but the lowest temperatures.", "Occupations of the d shells' natural orbitals, out of 1 for each spin, with U = 1.4 eV on Ti: Ti1, majority 0.93, 0.20 × 2, 0.10 × 2 and minority 0.19 × 2, 0.09 × 2, 0.07; Ti2, majority 0.26 × 2, 0.21, 0.17 × 2 and minority 0.26 × 2, 0.17 × 2, 0.14; Ti3, 0.27 × 2, 0.17 × 2, 0.16 in both spins.", "The electrons with a U may settle in several states, and this is the lowest that a search found in this cell.", "The band gap runs from the top of the valence bands at the zone-boundary point k = (0.5, 0, 0.5) in the minority spin to the bottom of the conduction bands at the zone-boundary point k = (0, 0.5, 1) in the other. The least direct gap within one spin lies at the zone-boundary point k = (0, 0.5, 1). Here k is in the reciprocal axes of the conventional cell."]}, "run_times": {"relaxation_and_ground_state": ["The learned potential PET-MAD, first guess at the structure, which DFT may not use (36 atoms): 39 s on 4 vCPUs (AMD EPYC).", "r²SCAN+U single point, 12 runs: from 11 s (36 atoms, 50 k-points, light settings) to 5.6 min (72 atoms, 60 k-points, spin-polarised) on 16 vCPUs, summing to 14 min.", "r²SCAN+U single point, 2 runs (36 atoms, 16 k-points, spin-polarised, light settings): 21 to 28 s each on 4 vCPUs (AMD EPYC).", "r²SCAN+U search for the lowest filling of the orbitals, 2 runs (36 atoms, 9 k-points, spin-polarised, light settings): 35 s to 9.4 min each on 4 vCPUs (AMD EPYC).", "r²SCAN+U relaxation, 3 runs (36 atoms): from 29 s (50 k-points, 7 steps) to 3.2 min (98 k-points, spin-polarised, 13 steps) on 16 vCPUs (AMD EPYC), summing to 4.1 min.", "r²SCAN+U single point with band energies, 3 runs (36 atoms, spin-polarised): from 29 s (3×3×3 k-mesh, bands at 13 k-points) to 90 s (98 k-points, bands at 71 k-points) on 16 vCPUs (AMD EPYC), summing to 3.1 min.", "r²SCAN+U+SOC single point with band energies (36 atoms, 3×3×3 k-mesh, bands at 13 k-points): 49 s on 16 vCPUs (AMD EPYC).", "Together these used 6.7 vCPU-hours."]}}